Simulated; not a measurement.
{"formula": "Rb2TbYO4", "space_group": "P-3m1", "property": "point defect", "of": {"defect": "Tb vacancy"}, "method": {"name": "r²SCAN supercell at one k-point, searched from several starting structures in PBEsol, corrected for its size, and set against HSE06's band edges", "program": "VASP 6.6.1, with our DFT code for the band edges and the permittivity, and pydefect 0.10.1 for the correction"}, "notes": ["Charges from +3 to −3 were calculated, in a supercell of 72 atoms whose images lie 10.5 Å apart. There, at one mean-value k-point, away from Γ, VASP relaxed 48 defect structures with PBEsol, and then, with r²SCAN, the best at each charge that the defect held. A relaxation stops, often at its first step in the second functional, once it is predicted to gain under 4 meV more in the first or 8 meV in the second, and that gain is counted. One that runs out of steps may have up to 50 meV left. The size correction (after Kumagai and Oba) uses a static permittivity of 9.9 to 15.9 by axis.", "Each charge's spin was chosen at a k-point that splits degenerate levels, and in PBEsol unless another came close there, so a higher one may be the true one. Only the nearest neighbours are listed, so longer bonds may be left out.", "The remaining notes are on the crystal's structure and ground state.", "Tb is calculated as trivalent, with its 4f electrons held in the core, so their moment and levels are left out. Its PAW file is pslibrary's, regenerated with an added f projector that was set by agreement with VASP.", "Tb's filled 4f level can really lie above the anions' bands, and narrow the gap greatly.", "The gap in r²SCAN is usually too narrow, unless a real 4f level lies inside it."], "caution": "Some of these results are doubtful; see the notes after them.", "structure": {"cell": {"a": 3.489, "c": 13.017}, "sites": [["Rb", "2d", "1/3", "2/3", 0.2505], ["Tb", "1a", 0, 0, 0], ["Y", "1b", 0, 0, 0.5], ["O", "2d", "1/3", "2/3", 0.5877], ["O", "2d", "1/3", "2/3", 0.9112]], "relaxed_in": "r²SCAN", "starting_structure": "a calculated one from the Open Quantum Materials Database"}, "values": {"stable_charges": null, "transition_levels": null, "formation_energy_with_fermi_level_at_valence_band_top_eV": null, "formation_energy_with_fermi_level_in_mid_gap_eV": null}, "ground_state": {"method": "r²SCAN", "program": "our DFT code", "energy_above_hull_meV_per_atom": 0, "magnetic_order_without_4f_moments": "none"}, "notes_on_the_results": {"notes": ["The band edges are HSE06's, by our DFT code, 5.3 eV apart. Aligned by the mean electrostatic potential, HSE06's valence-band top lies 0.73 eV below r²SCAN's, and its conduction-band bottom 0.26 eV above r²SCAN's, whose gap is 4.32 eV with the supercell's settings. The 4f electrons of Tb are held in the core, so any band edge, level or trapping that they would bring is left out. Unless it is said below, a deep level stays put while those edges move, so its depth changes by that edge's shift.", "The defect's levels aren't settled, since at a charge of +2 a run didn't finish or didn't settle.", "The study goes on without counting those runs of the defect, so none of the numbers below is settled. As the Fermi level rises through the gap, the defect's charge goes from +3 to +1, then 0, then −2, then −3. (+3/+1) isn't settled: at a charge of +2, a state that holds its electron may be missing. Whatever that state's energy, the charges +3 and +1 cross 0.11 eV above the valence-band top and 5.19 eV below the conduction-band bottom. The charge of +1 may not be stable at all, since the state at a charge of +2 may lie lower. (+1/0) lies 0.95 eV above the valence-band top and 4.36 eV below the conduction-band bottom. (0/−2) isn't settled: at a charge of −1, a further hole may well be held like the one before it, but this method can't show by how much. The charge of 0 may not be stable at all, since the state at a charge of −1 may lie lower. (−2/−3) lies 2.34 eV above the valence-band top and 2.96 eV below the conduction-band bottom: its hole traps itself on a single O (one with 3 Rb and 2 Tb neighbours). That comes from the closed shell's own orbital, counted from the band edge, which avoids the self-interaction that spreads such a carrier. This level moves with that edge, so HSE06's shift is no part of its depth.", "At a charge of −3, its 6 nearest O (at first 2.32 Å away) move about 0.35 Å outwards. At a charge of 0, with one unpaired electron and 79% of the atoms' spin on three O, one O atom nearby moves 2.1 Å, and then has 1 O at 1.44 Å. At a charge of +1, with two unpaired electrons and 86% of the atoms' spin on six O, one O atom nearby moves 2.1 Å, and then has 1 O at 1.43 Å. At a charge of +3, one O atom nearby moves 1.3 Å towards the site, and then has 1 O at 1.41 Å, while one other O atom moves 1.3 Å towards the site, and 4 atoms have between them formed 2 O–O bonds of 1.41 Å. At a charge of −2 the defect has the trapped hole. 78% of its orbital is on one O, with 7% on one Rb nearby. The O's 2 bonds to Tb, of 2.24 Å, lengthen by 0.18 Å, and its 3 bonds to Rb, of 2.65 to 2.82 Å, lengthen by 0.04 Å.", "Formation energy, not settled: 1.94 eV with the Fermi level in mid-gap (3.90 eV at the valence-band top and −6.02 eV at the conduction-band bottom), under the conditions of growth that favour the defect most, with a chemical potential, counted from the element at 0 K, of −8.46 eV for Tb, in equilibrium with O₂ gas at 1000 K and 1 bar, solid RbYO₂ from the Materials Project and solid Rb₂O₂ from the Materials Project. Under the conditions that favour it least, it costs 5.19 eV more. Where the energy is below zero, the defect would form until it had moved the Fermi level. The competing phases have Tb only as trivalent, so a real phase with another valence could raise the defect's least cost.", "At a charge of −2 the defect can capture an electron from the conduction-band bottom, which frees 2.96 eV. Its luminescence isn't settled, since its levels aren't, so these numbers are only for information. The atoms then move, by 3.2 amu^½ Å in mass-weighted distance, and give 0.92 eV to phonons, so the emission peaks at 2.05 eV. Of that relaxation, 0.30 eV is the correction for the cell's size, mostly for the ions' polarisation beyond it. The motion and its forces are only those within the cell. By the forces that set off that motion, the phonons' mean energy is 38 meV, and so the Huang–Rhys factor is 24. That makes the band 0.44 eV wide at half its height in the cold, and 0.56 eV at 300 K. The two states' parabolas cross 1.1 eV up, which is the classical barrier to capture without light. Any error in HSE06's gap passes into these energies.", "At a charge of +2 at least one starting structure didn't settle, or rearranged the whole cell, and is left out. At a charge of −1 or above, the vacancy's holes can bond the anions around it in many ways. So further starting structures brought those anions together, or moved one towards the empty site. The most promising new structures, if any, were also relaxed in r²SCAN, and count where it finds them clearly lower. A still lower one isn't ruled out. The spin isn't settled, since with three unpaired electrons the charge of 0 lies only about 0.03 eV higher than with one. A real Tb ion may take a hole itself, and turn tetravalent, so a state or level that has holes on other atoms may not be real.", "These further numbers aren't settled. States at a charge of +2 and −1 aren't counted, since this method can't put a further, loosely held hole on the same footing as the trapped first one. If they are counted, then by r²SCAN's own states, at +3, +2, +1, 0, −1, −2 and −3, without the trapped one, (+3/+2) lies 0.37 eV inside the valence band, (+2/+1) lies 0.60 eV above the valence-band top, (0/−1) lies 1.22 eV above the valence-band top and (−1/−2) lies 1.61 eV above the valence-band top."], "on_the_method": {"known_error": "This sort of defect wasn't checked systematically, but donors' levels deeper than 0.1 eV were 0.4 eV from measured ones on average, and anion vacancies' 0.6 eV; formation energies were 0.5 eV off for Schottky and Frenkel pairs, nearly all in halides, and a like calculation of neutral oxygen vacancies was 0.8 eV off."}}, "run_times": {"this_property": ["Our DFT code, r²SCAN single point (8 atoms, 98 k-points): 7 s on 4 vCPUs (Intel Xeon).", "Our DFT code, HSE06 single point with band energies (8 atoms, 54 k-points, bands at 2 k-points): 17 s on 16 vCPUs (AMD EPYC).", "Our DFT code, r²SCAN single point with band energies (8 atoms, 225 k-points, bands at 4 k-points): 11 s on 4 vCPUs (Intel Xeon).", "Our DFT code, r²SCAN DFPT Γ-point phonons, permittivity and Born charges with their ground state (8 atoms, 98 k-points, 128-point k-mesh for the field's response in a reduced basis, 576-point k-mesh for the sum of the electric susceptibility): 57 s on 16 vCPUs (AMD EPYC).", "pydefect, finite-size charge corrections, 55 runs: 2 to 6 s each on 4 vCPUs, summing to 2.6 min.", "Its runs, timed or not, include those on the perfect crystal, and any on an element, but not those behind its hull of competing phases."]}}